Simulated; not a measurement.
{"material": "amorphous La₀.₇Si₀.₃O₁N₀.₄₃ on GaN", "family": "amorphous insulators on GaN and silicon carbide", "design": {"channel": "GaN", "host": "La", "guest": "Si", "share": 0.3, "nitrogen": 0.3}, "what": "one cell of amorphous La₀.₇Si₀.₃O₁N₀.₄₃", "formula": "La28N18O39Si12", "method": "Quenched from the melt with the learned potential PET-MAD, which also gave the vibrations, and relaxed with its cell in r²SCAN (our DFT code). The gap with vibrations is from one snapshot, so its difference from the gap at rest is noisy. A gap is at Γ. It passes over one filled level for every 20 anions, and up to as many empty ones that are spread over fewer than ten atoms. The optical permittivity is from r²SCAN in VASP.", "check_against_measurements": {"summary": "Barriers for holes were compared with 18 photoemission values from three groups, mostly of simple oxides on GaN. A change of insulator within one group's values was 0.63 eV off, against 1.03 eV for predicting no change, but among the metal oxides alone it was hardly better than predicting no change. Barriers for electrons failed the same check (1.6 eV off, no better than no change), and oxynitrides, the interface's own dipole and the other properties are unchecked.", "properties": {"barrier for holes": {"bar": "missed, with an error in a change of 0.63 eV, where 0.5 was allowed and predicting no change gives 1.03", "least_change_taken_as_resolved": "0.65 eV"}}, "failed": {"barrier for electrons": "an error in a change of 1.63 eV, against a bar of 0.50 and 1.60 for predicting no change"}}, "known_limit": "Against 12 measured cases on GaN and SiC, ten of this method's conduction edges were within about 0.8 eV, as often high as low. MgO's was about 3 eV too low, and that of an oxide of Al and Ti 1.5 eV too high. So a change in the barrier for electrons between insulators was no better than predicting none.", "caveats": ["By our own rule, a cell is partly crystallised if its cations' strongest Bragg peak is over half a perfect crystal's. Glassy ones have 0.15 to 0.4 of it, and some lie between.", "The hybrid's gaps of these glasses can miss those of real films by about 2 eV either way. Silica's is 9.9 eV against a measured 8.9 (Afanas'ev and Stesmans, 2000), and MgO's barriers on GaN are 2.3 eV for holes and 0.1 for electrons, against a measured 1.2 and 2.8 (Supardan and colleagues, 2019)."], "quench_ps": 14.1, "partly_crystallised": false, "density_g_cm3": 5.353, "optical_permittivity_zz": 4.331, "gap_ev": {"r2scan": 2.962, "hse06": 3.789, "dielectric_dependent_pbe0": 4.374, "dielectric_dependent_pbe0_with_vibrations": 4.072}, "cations": {"La": {"anions_around": 6.607, "median_bond_angstrom": 2.52}, "Si": {"anions_around": 4.0, "median_bond_angstrom": 1.687}}, "largest_force_left_ev_angstrom": 0.052, "structure_from_learned_potential": {"lattice_angstrom": [[11.591, 0.0, 0.0], [0.0, 11.591, 0.0], [0.0, 0.0, 11.591]], "sites_fractional": [["N", 0.5432, 0.8296, 0.4182], ["La", 0.8678, 0.6884, 0.2058], ["O", 0.1382, 0.7521, 0.4134], ["Si", 0.3775, 0.4652, 0.9552], ["La", 0.7457, 0.8628, 0.4733], ["O", 0.616, 0.7334, 0.7836], ["O", 0.2016, 0.981, 0.7686], ["Si", 0.4723, 0.3808, 0.7922], ["O", 0.4684, 0.647, 0.106], ["N", 0.2849, 0.4632, 0.5101], ["O", 0.8158, 0.4008, 0.0795], ["O", 0.0225, 0.4899, 0.1148], ["N", 0.7448, 0.6586, 0.4165], ["O", 0.0285, 0.7861, 0.1489], ["La", 0.6201, 0.2932, 0.3719], ["La", 0.2871, 0.5624, 0.7018], ["O", 0.8255, 0.7715, 0.6415], ["O", 0.5902, 0.9565, 0.9087], ["La", 0.1978, 0.5548, 0.3571], ["Si", 0.8205, 0.1451, 0.4989], ["N", 0.1883, 0.0156, 0.1732], ["O", 0.8359, 0.4942, 0.5588], ["La", 0.0158, 0.0539, 0.6473], ["La", 0.94, 0.3249, 0.2593], ["La", 0.0029, 0.9602, 0.2804], ["O", 0.8566, 0.0167, 0.7814], ["N", 0.3232, 0.3805, 0.8359], ["Si", 0.4725, 0.9431, 0.9806], ["O", 0.8198, 0.8765, 0.2869], ["O", 0.769, 0.4414, 0.3329], ["O", 0.0932, 0.3639, 0.3885], ["O", 0.7196, 0.5152, 0.7894], ["La", 0.8515, 0.3889, 0.7489], ["La", 0.6472, 0.307, 0.0169], ["O", 0.0846, 0.5386, 0.6704], ["Si", 0.8227, 0.5359, 0.4226], ["La", 0.0702, 0.3603, 0.5759], ["O", 0.4673, 0.0377, 0.6882], ["N", 0.9755, 0.1367, 0.1773], ["La", 0.9816, 0.6789, 0.5703], ["Si", 0.1179, 0.1421, 0.1349], ["O", 0.2665, 0.7733, 0.0955], ["N", 0.3283, 0.8704, 0.5057], ["O", 0.3719, 0.6802, 0.3663], ["N", 0.0978, 0.8489, 0.6123], ["La", 0.3205, 0.1554, 0.7623], ["Si", 0.1535, 0.8454, 0.7466], ["O", 0.4275, 0.2692, 0.4955], ["N", 0.3915, 0.0958, 0.3159], ["N", 0.0549, 0.8162, 0.8509], ["La", 0.8904, 0.1181, 0.9754], ["La", 0.6455, 0.6278, 0.9514], ["Si", 0.4227, 0.7633, 0.4723], ["O", 0.6837, 0.7244, 0.1423], ["N", 0.8719, 0.6217, 0.9897], ["Si", 0.9115, 0.4848, 0.0185], ["O", 0.1489, 0.9876, 0.4301], ["La", 0.6677, 0.1091, 0.7449], ["La", 0.8424, 0.8273, 0.8423], ["O", 0.7151, 0.1325, 0.0729], ["La", 0.3269, 0.8999, 0.2623], ["O", 0.1755, 0.194, 0.6153], ["La", 0.1802, 0.9515, 0.9796], ["La", 0.4528, 0.842, 0.7366], ["O", 0.3738, 0.0349, 0.9408], ["La", 0.0887, 0.675, 0.9996], ["La", 0.6414, 0.597, 0.629], ["Si", 0.4239, 0.4102, 0.5247], ["La", 0.158, 0.3527, 0.0028], ["La", 0.2363, 0.1939, 0.3964], ["La", 0.6948, 0.9463, 0.1407], ["N", 0.119, 0.1502, 0.9804], ["N", 0.4801, 0.4422, 0.6604], ["N", 0.3016, 0.593, 0.9489], ["O", 0.8981, 0.0224, 0.4798], ["La", 0.486, 0.039, 0.4855], ["O", 0.9753, 0.4137, 0.912], ["N", 0.5186, 0.4631, 0.9103], ["La", 0.5691, 0.636, 0.2926], ["N", 0.1931, 0.2568, 0.1898], ["N", 0.6801, 0.1005, 0.5294], ["O", 0.7667, 0.2467, 0.8571], ["O", 0.5188, 0.2478, 0.8069], ["La", 0.3895, 0.1822, 0.1368], ["O", 0.4484, 0.6886, 0.5918], ["O", 0.959, 0.5659, 0.382], ["O", 0.3507, 0.3909, 0.0705], ["O", 0.5522, 0.2895, 0.1937], ["Si", 0.3659, 0.6991, 0.0291], ["O", 0.8435, 0.9276, 0.0167], ["O", 0.8129, 0.2123, 0.374], ["Si", 0.1826, 0.8638, 0.4937], ["O", 0.427, 0.8078, 0.9482], ["O", 0.5217, 0.4681, 0.4351], ["N", 0.8954, 0.2238, 0.6019], ["O", 0.267, 0.7624, 0.7561], ["O", 0.481, 0.9536, 0.1192]]}, "structure_after_r2scan": {"lattice_angstrom": [[11.513, -0.151, -0.461], [-0.151, 11.438, -0.142], [-0.461, -0.142, 12.042]], "sites_fractional": [["N", 0.5507, 0.8159, 0.4534], ["La", 0.8522, 0.6673, 0.2108], ["O", 0.1728, 0.6754, 0.5189], ["Si", 0.3792, 0.4492, 0.9277], ["La", 0.7572, 0.8857, 0.4554], ["O", 0.6222, 0.7595, 0.7691], ["O", 0.2004, 0.9927, 0.7682], ["Si", 0.4868, 0.3983, 0.7759], ["O", 0.3988, 0.6439, 0.1663], ["N", 0.303, 0.4478, 0.5027], ["O", 0.835, 0.3517, 0.0716], ["O", 0.0117, 0.4907, 0.1388], ["N", 0.7739, 0.6747, 0.4453], ["O", 0.0057, 0.763, 0.1406], ["La", 0.6331, 0.3071, 0.3759], ["La", 0.2732, 0.5623, 0.678], ["O", 0.8513, 0.8649, 0.6318], ["O", 0.5958, 0.8865, 0.9576], ["La", 0.1897, 0.5512, 0.3698], ["Si", 0.8272, 0.1589, 0.4971], ["N", 0.1847, 0.0085, 0.1627], ["O", 0.8067, 0.4669, 0.5459], ["La", 0.993, 0.0414, 0.6593], ["La", 0.9403, 0.3247, 0.255], ["La", 0.0018, 0.9465, 0.2491], ["O", 0.8375, 0.0477, 0.7943], ["N", 0.3356, 0.3915, 0.7942], ["Si", 0.4675, 0.8897, 0.0049], ["O", 0.8166, 0.8713, 0.2713], ["O", 0.756, 0.4754, 0.3143], ["O", 0.1002, 0.3537, 0.3821], ["O", 0.8243, 0.6325, 0.7349], ["La", 0.8682, 0.4407, 0.7596], ["La", 0.6276, 0.3113, 0.0089], ["O", 0.0579, 0.5109, 0.6772], ["Si", 0.8208, 0.5365, 0.4298], ["La", 0.0271, 0.3512, 0.5526], ["O", 0.4747, 0.0505, 0.6876], ["N", 0.9824, 0.1424, 0.1785], ["La", 0.9635, 0.6866, 0.6], ["Si", 0.1233, 0.1441, 0.1385], ["O", 0.2339, 0.7663, 0.0623], ["N", 0.3272, 0.8749, 0.5151], ["O", 0.3622, 0.6847, 0.3813], ["N", 0.098, 0.863, 0.6036], ["La", 0.32, 0.1703, 0.7419], ["Si", 0.152, 0.8531, 0.7393], ["O", 0.4601, 0.2762, 0.4938], ["N", 0.383, 0.0801, 0.3256], ["N", 0.0469, 0.8229, 0.8296], ["La", 0.8882, 0.1478, 0.973], ["La", 0.6371, 0.6604, 0.9559], ["Si", 0.4185, 0.7641, 0.4898], ["O", 0.6602, 0.7038, 0.1472], ["N", 0.8335, 0.5892, 0.0071], ["Si", 0.9072, 0.467, 0.0338], ["O", 0.1353, 0.8449, 0.3752], ["La", 0.6882, 0.1643, 0.7155], ["La", 0.8214, 0.8491, 0.8216], ["O", 0.6944, 0.1328, 0.0292], ["La", 0.3112, 0.8833, 0.2649], ["O", 0.1747, 0.1967, 0.5967], ["La", 0.1742, 0.9609, 0.9677], ["La", 0.4468, 0.8602, 0.7469], ["O", 0.3818, 0.9724, 0.9314], ["La", 0.053, 0.6755, 0.9825], ["La", 0.6419, 0.6312, 0.6119], ["Si", 0.4478, 0.4188, 0.5252], ["La", 0.1727, 0.3641, 0.0343], ["La", 0.2588, 0.232, 0.4068], ["La", 0.7053, 0.9591, 0.1206], ["N", 0.1142, 0.1615, 0.9905], ["N", 0.5184, 0.4535, 0.6539], ["N", 0.2841, 0.5523, 0.9687], ["O", 0.9116, 0.0479, 0.4678], ["La", 0.4868, 0.0365, 0.4893], ["O", 0.991, 0.4368, 0.9313], ["N", 0.5228, 0.4843, 0.8989], ["La", 0.5542, 0.6442, 0.3036], ["N", 0.2157, 0.2569, 0.1959], ["N", 0.6848, 0.113, 0.4948], ["O", 0.7681, 0.2982, 0.8471], ["O", 0.5275, 0.2639, 0.8007], ["La", 0.3988, 0.156, 0.1528], ["O", 0.4351, 0.69, 0.6058], ["O", 0.9628, 0.5426, 0.4123], ["O", 0.3826, 0.3385, 0.0145], ["O", 0.5682, 0.2711, 0.1985], ["Si", 0.3354, 0.6707, 0.0461], ["O", 0.8569, 0.9416, 0.0146], ["O", 0.8411, 0.2575, 0.4013], ["Si", 0.1862, 0.8222, 0.5043], ["O", 0.4308, 0.749, 0.9768], ["O", 0.533, 0.4855, 0.4375], ["N", 0.8812, 0.2206, 0.6235], ["O", 0.2614, 0.7651, 0.7564], ["O", 0.4739, 0.9317, 0.1343]]}, "run_times": ["r²SCAN and HSE06 on the channel's crystal in our DFT code (4 atoms): 11 s on 16 vCPUs (Intel Xeon).", "melt, quench and vibrations of the glass with PET-MAD, 6 runs (97 atoms): 1,858 to 2,041 s each on 4 vCPUs (AMD EPYC).", "r²SCAN relaxation of the glass in our DFT code, 6 runs (97 atoms): 302 to 927 s each on 16 vCPUs (Intel Xeon).", "levels of the glass in our DFT code, once with HSE06 and twice with dielectric-dependent PBE0, 6 runs (97 atoms): 361 to 512 s each on 16 vCPUs (Intel Xeon).", "melt and quench of the insulator on the channel with PET-MAD, 10 runs (283 atoms): 1,113 to 5,206 s each on 16 vCPUs (AMD EPYC).", "r²SCAN relaxation of the stack in our DFT code, 10 runs (373 atoms): 660 to 1,631 s each on 16 vCPUs (Intel Xeon)."]}